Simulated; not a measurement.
{"formula": "Ag3PuBr7", "space_group": "Cm", "property": "electric field gradients and quadrupole couplings", "method": {"name": "r²SCAN+U (U = 1 eV on Pu)", "program": "dft", "known_error": "In our tests on 74 crystals, none a known magnet or with a U, 83 quadrupole couplings lay typically 10% from the measured ones, but small ones can be far off, and in four salts with nearly degenerate d orbitals Fe's Mössbauer splittings were mostly 1.6 to 3 times too large."}, "notes": ["The gradients are for atoms at rest. Vzz is the tensor's principal value of largest size. A coupling is the size of eQVzz/h, for the isotope's tabulated quadrupole moment Q (Stone, IAEA, INDC(NDS)-0833, 2021). A site's number counts its element's sites in the structure's order.", "Spin–orbit coupling is left out, which can move the gradients at and beside Pu. In our tests it moved some heavy elements' by next to nothing, and Bi's in Bi₂Se₃ by over half.", "The gradients are those of the magnetic state, whose order, uneven filling of the orbitals or slight distortion can give a site a gradient or an asymmetry that the structure's symmetry forbids. Where it makes a site's atoms differ, the largest is given. An NQR line leaves out the hyperfine field of that order, which would split it.", "The remaining notes are on the crystal's structure and ground state.", "r²SCAN+U can choose the wrong magnetic order, or give one to a crystal that really has none."], "caution": "Some of these results are doubtful; see the notes after them.", "structure": {"cell": {"a": 12.662, "b": 8.91, "c": 7.143, "beta": 109.05}, "sites": [["Ag", "2a", 0, 0, 0], ["Ag", "4b", 0.1742, 0.2715, 0.7054], ["Pu", "2a", 0.6565, 0, 0.2729], ["Br", "2a", 0.1621, 0, 0.8395], ["Br", "2a", 0.5305, 0, 0.5332], ["Br", "2a", 0.778, 0, 0.997], ["Br", "4b", 0.0006, 0.2966, 0.0494], ["Br", "4b", 0.3052, 0.2825, 0.4756]], "relaxed_in": "r²SCAN+U (U = 1 eV on Pu)", "starting_structure": "a calculated one from the Alexandria database"}, "values": {"sites": {"Ag1": {"Vzz_1e21_V_per_m2": 10.3, "asymmetry": 0.05}, "Ag2": {"Vzz_1e21_V_per_m2": -5.95, "asymmetry": 0.94}, "Pu": {"Vzz_1e21_V_per_m2": null}, "Br1": {"Vzz_1e21_V_per_m2": -22.8, "asymmetry": 0.5, "Vzz_axis": "at 79° to its shortest bond (to Ag)", "isotope": "79Br", "quadrupole_coupling_size_MHz": 170, "highest_NQR_line_MHz": 88.7}, "Br2": {"Vzz_1e21_V_per_m2": -5.4, "asymmetry": 0.47, "Vzz_axis": "at 52° to its shortest bond (to Ag)", "isotope": "79Br", "quadrupole_coupling_size_MHz": 40.3, "highest_NQR_line_MHz": 20.9}, "Br3": {"Vzz_1e21_V_per_m2": 10.2, "asymmetry": 0.35, "Vzz_axis": "towards a neighbouring Pu", "isotope": "79Br", "quadrupole_coupling_size_MHz": 75.8, "highest_NQR_line_MHz": 38.7}, "Br4": {"Vzz_1e21_V_per_m2": 21.5, "asymmetry": 0.17, "Vzz_axis": "at 20° to its shortest bond (to Ag)", "isotope": "79Br", "quadrupole_coupling_size_MHz": 160, "highest_NQR_line_MHz": 80.5}, "Br5": {"Vzz_1e21_V_per_m2": -14.4, "asymmetry": 0.23, "Vzz_axis": "at 89° to its shortest bond (to Ag)", "isotope": "79Br", "quadrupole_coupling_size_MHz": 107, "highest_NQR_line_MHz": 54.1}}}, "ground_state": {"method": "r²SCAN+U", "program": "dft", "energy_above_hull_meV_per_atom": 64, "magnetic_order": "antiferromagnetic", "kind_of_order_is_decided_in_this_method": false}, "notes_on_the_results": {"notes": ["In 10²¹ V/m², Vzz comes out as −31.2 (asymmetry 0.55) at Pu. That isn't given as a value, since the f shell may be partly filled, and this calculation can't be relied on for which of its orbitals are filled.", "By Löwdin's projections, Br1's p orbital along the axis of Vzz holds 1.97 electrons, and the two across it 1.79 each on average; Br4's p orbital along the axis of Vzz holds 1.66 electrons, and the two across it 1.84 each on average; Br5's p orbital along the axis of Vzz holds 1.85 electrons, and the two across it 1.74 each on average. These counts move charge from anions to cations, so they compare only between sites with like neighbours, and to about 0.03 electron. In our tests an imbalance of under 0.2 electron followed the gradient poorly.", "Where the asymmetry is near 1, Vzz's sign and axis say little.", "The remaining notes are on the crystal's structure and ground state.", "The crystal's relaxation moved far from the starting structure.", "The ground state's moments on plutonium are the spins alone, without the orbital moments that spin–orbit coupling brings. The real moments on plutonium, and their order, may be quite different, or they may vanish.", "The magnetic order is undecided, since the lowest states are too close to rank with confidence.", "The electrons with a U may settle in several states, and this is the lowest that a search found in this cell.", "The ground state's band edges weren't searched for again with spin–orbit coupling, so its gap with that may be too wide."]}, "run_times": {"this_property": ["r²SCAN+U single point with electric field gradients (22 atoms, 72 k-points, spin-polarised): 3.8 min on 16 vCPUs (Intel Xeon).", "r²SCAN+U single point (22 atoms, 72 k-points, spin-polarised): 9.3 min on 16 vCPUs (Intel Xeon).", "Together these used 3.5 vCPU-hours."]}}